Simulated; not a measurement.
{"series": "Ions by the loss of H from unsaturated hydrofluorocarbons with four or five carbons, in the gas", "what_changes": "the molecule", "about": "These values are gathered from the members' own records, and the series may have further members that aren't given here. A pair of members is compared in the methods that have both. The methods disagree on it if two put it in opposite orders, each by more than any stated margin, and it's otherwise too close to tell if one is within that margin. Signs are counted likewise. A percentage is null where the mean size is within the margin. Agreement between methods doesn't show that they're right.", "quantities": [{"quantity": "the threshold at 0 K of dissociative attachment, with the electron on what is lost, in eV", "methods_and_checks": ["A threshold is the least energy that an electron has to bring for the parts at rest, with no barrier or resonance calculated, and a negative one means that the step gives out energy. Single points in PySCF, in a triple-zeta basis with diffuse functions (quadruple zeta for CCSD(T)), on ωB97X-D3(BJ) structures, with a shared spin–orbit shift and, unless the value is vertical, zero-point energy. A member may never have been made. Each ion has the lowest form that any start reached. Other isomers weren't searched for, and may lie lower. Thresholds of attachment aren't checked against measurements."], "members": [{"member": "e⁻ + CF2=CFCH=CH2 → CF2CFCHCH + H⁻", "ωB97M-V": 4.07, "PBE0-D3(BJ)": 4.1, "r²SCAN-D4": 3.92, "B2GP-PLYP-D3(BJ)": 4.3, "CCSD(T)": 4.1}, {"member": "e⁻ + CF2=CFCH=CH2 → CH2CCFCF2 + H⁻", "ωB97M-V": 3.69, "PBE0-D3(BJ)": 3.71, "r²SCAN-D4": 3.53, "B2GP-PLYP-D3(BJ)": 3.95, "CCSD(T)": 3.82}, {"member": "e⁻ + c-C4H2F4 → C4HF4 (SMILES FC1(F)[C]=CC1(F)F) + H⁻", "ωB97M-V": 4.25, "PBE0-D3(BJ)": 4.26, "r²SCAN-D4": 4.07, "B2GP-PLYP-D3(BJ)": 4.44, "CCSD(T)": 4.27}, {"member": "e⁻ + C2F5CH=CH2 → CF3CF2CHCH + H⁻", "ωB97M-V": 4.04, "PBE0-D3(BJ)": 4.06, "r²SCAN-D4": 3.89, "B2GP-PLYP-D3(BJ)": 4.23, "CCSD(T)": 4.07}, {"member": "e⁻ + CF3CH=CHCF3 → CF3CHCCF3 + H⁻", "ωB97M-V": 4.17, "PBE0-D3(BJ)": 4.16, "r²SCAN-D4": 3.98, "B2GP-PLYP-D3(BJ)": 4.36, "CCSD(T)": 4.2}, {"member": "e⁻ + (CF3)2C=CH2 → (CF3)2CCH + H⁻", "ωB97M-V": 4.12, "PBE0-D3(BJ)": 4.13, "r²SCAN-D4": 3.95, "B2GP-PLYP-D3(BJ)": 4.31, "CCSD(T)": 4.14}, {"member": "e⁻ + c-C5HF7 → C5F7 (SMILES FC1=[C]C(F)(F)C(F)(F)C1(F)F) + H⁻", "ωB97M-V": 4.37, "PBE0-D3(BJ)": 4.36, "r²SCAN-D4": 4.19, "B2GP-PLYP-D3(BJ)": 4.56}], "agreement": {"margin": 0.05, "all methods": {"on_each_member's_sign": {"agree": 7, "disagree": 0}, "on_each_pair's_order": {"agree": 18, "disagree": 0, "too_close_to_tell": 3}}, "PBE0-D3(BJ) against ωB97M-V": {"on_each_member's_sign": {"agree": 7, "disagree": 0}, "on_each_pair's_order": {"agree": 18, "disagree": 0, "too_close_to_tell": 3}, "mean_difference": 0.01, "mean_absolute_difference_as_percent_of_the_mean_size": 0.4, "mean_absolute_difference_in_changes_between_members_as_percent_of_their_mean_size": 7.4}, "r²SCAN-D4 against ωB97M-V": {"on_each_member's_sign": {"agree": 7, "disagree": 0}, "on_each_pair's_order": {"agree": 18, "disagree": 0, "too_close_to_tell": 3}, "mean_difference": -0.169, "mean_absolute_difference_as_percent_of_the_mean_size": 4.1, "mean_absolute_difference_in_changes_between_members_as_percent_of_their_mean_size": 7.8}, "B2GP-PLYP-D3(BJ) against ωB97M-V": {"on_each_member's_sign": {"agree": 7, "disagree": 0}, "on_each_pair's_order": {"agree": 18, "disagree": 0, "too_close_to_tell": 3}, "mean_difference": 0.206, "mean_absolute_difference_as_percent_of_the_mean_size": 5.0, "mean_absolute_difference_in_changes_between_members_as_percent_of_their_mean_size": 11.3}, "CCSD(T) against ωB97M-V": {"on_each_member's_sign": {"agree": 6, "disagree": 0}, "on_each_pair's_order": {"agree": 12, "disagree": 0, "too_close_to_tell": 3}, "mean_difference": 0.0433, "mean_absolute_difference_as_percent_of_the_mean_size": 1.1, "mean_absolute_difference_in_changes_between_members_as_percent_of_their_mean_size": 17.9}}}, {"quantity": "the threshold at 0 K of dissociative ionisation, in eV"}, {"quantity": "the threshold at 0 K of dissociative attachment, with the electron on what remains, in eV", "methods_and_checks": ["A threshold is the least energy that an electron has to bring for the parts at rest, with no barrier or resonance calculated, and a negative one means that the step gives out energy. Single points in PySCF, in a triple-zeta basis with diffuse functions (quadruple zeta for CCSD(T)), on ωB97X-D3(BJ) structures, with a shared spin–orbit shift and, unless the value is vertical, zero-point energy. A member may never have been made. Each ion has the lowest form that any start reached. Other isomers weren't searched for, and may lie lower. Thresholds of attachment aren't checked against measurements."], "members": [{"member": "e⁻ + CF2=CFCH=CH2 → CF2CFCHCH⁻ + H", "ωB97M-V": 3.34, "PBE0-D3(BJ)": 3.38, "r²SCAN-D4": 3.36, "B2GP-PLYP-D3(BJ)": 3.37, "CCSD(T)": 3.36}, {"member": "e⁻ + CF2=CFCH=CH2 → CH2CCFCF2⁻ + H", "ωB97M-V": 3.01, "PBE0-D3(BJ)": 3.03, "r²SCAN-D4": 2.98, "B2GP-PLYP-D3(BJ)": 3.02, "CCSD(T)": 3.03}, {"member": "e⁻ + c-C4H2F4 → C4HF4⁻ (from the SMILES FC1(F)[C]=CC1(F)F) + H", "ωB97M-V": 2.26, "PBE0-D3(BJ)": 2.34, "r²SCAN-D4": 2.28, "B2GP-PLYP-D3(BJ)": 2.29, "CCSD(T)": 2.29}, {"member": "e⁻ + C2F5CH=CH2 → CF3CF2CHCH⁻ + H", "ωB97M-V": 2.97, "PBE0-D3(BJ)": 3.04, "r²SCAN-D4": 3.0, "B2GP-PLYP-D3(BJ)": 3.03, "CCSD(T)": 3.03}, {"member": "e⁻ + CF3CH=CHCF3 → CF3CHCCF3⁻ + H", "ωB97M-V": 2.08, "PBE0-D3(BJ)": 2.15, "r²SCAN-D4": 2.09, "B2GP-PLYP-D3(BJ)": 2.12, "CCSD(T)": 2.15}, {"member": "e⁻ + (CF3)2C=CH2 → (CF3)2CCH⁻ + H", "ωB97M-V": 2.44, "PBE0-D3(BJ)": 2.52, "r²SCAN-D4": 2.48, "B2GP-PLYP-D3(BJ)": 2.49, "CCSD(T)": 2.51}, {"member": "e⁻ + c-C5HF7 → C5F7⁻ (from the SMILES FC1=[C]C(F)(F)C(F)(F)C1(F)F) + H", "ωB97M-V": 1.6, "PBE0-D3(BJ)": 1.67, "r²SCAN-D4": 1.62, "B2GP-PLYP-D3(BJ)": 1.61}], "agreement": {"margin": 0.05, "all methods": {"on_each_member's_sign": {"agree": 7, "disagree": 0}, "on_each_pair's_order": {"agree": 20, "disagree": 0, "too_close_to_tell": 1}}, "PBE0-D3(BJ) against ωB97M-V": {"on_each_member's_sign": {"agree": 7, "disagree": 0}, "on_each_pair's_order": {"agree": 20, "disagree": 0, "too_close_to_tell": 1}, "mean_difference": 0.0614, "mean_absolute_difference_as_percent_of_the_mean_size": 2.4, "mean_absolute_difference_in_changes_between_members_as_percent_of_their_mean_size": 3.3}, "r²SCAN-D4 against ωB97M-V": {"on_each_member's_sign": {"agree": 7, "disagree": 0}, "on_each_pair's_order": {"agree": 20, "disagree": 0, "too_close_to_tell": 1}, "mean_difference": 0.0157, "mean_absolute_difference_as_percent_of_the_mean_size": 1.0, "mean_absolute_difference_in_changes_between_members_as_percent_of_their_mean_size": 3.2}, "B2GP-PLYP-D3(BJ) against ωB97M-V": {"on_each_member's_sign": {"agree": 7, "disagree": 0}, "on_each_pair's_order": {"agree": 20, "disagree": 0, "too_close_to_tell": 1}, "mean_difference": 0.0329, "mean_absolute_difference_as_percent_of_the_mean_size": 1.3, "mean_absolute_difference_in_changes_between_members_as_percent_of_their_mean_size": 3.1}, "CCSD(T) against ωB97M-V": {"on_each_member's_sign": {"agree": 6, "disagree": 0}, "on_each_pair's_order": {"agree": 14, "disagree": 0, "too_close_to_tell": 1}, "mean_difference": 0.045, "mean_absolute_difference_as_percent_of_the_mean_size": 1.7, "mean_absolute_difference_in_changes_between_members_as_percent_of_their_mean_size": 4.7}}}]}